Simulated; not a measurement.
{"formula": "CdTiO3", "space_group": "R-3", "property": "infrared spectrum", "method": {"name": "r²SCAN, from the harmonic vibrations at Γ and the Born charges", "program": "dft", "known_error": "In our tests of r²SCAN on 200 measured infrared and Raman lines of 41 crystals, half of the frequencies were within 1.6% and nine in ten within 7%, soft ones worst, but no intensity was compared with a measurement."}, "notes": ["By symmetry, the optical modes are 5Ag + 5Eg, seen in Raman spectra alone; and 4Au + 4Eu, seen in infrared spectra alone.", "Only a few kinds of bond are examined in naming a mode's motion, so it may also stretch others.", "The lines are at their harmonic, transverse frequencies. Stability away from Γ wasn't calculated. Intensities are areas, averaged over directions and for a mole of the formula as it's written. A relative one has the largest as 100, and is null where symmetry forbids the line. Brackets give the direction of the field that is absorbed. Only the main shares of the kinetic energy are given.", "The remaining notes are on the crystal's structure and ground state.", "In a wide-gap oxide of Ti, V, Nb, Ta, Mo or W, the gap in r²SCAN is typically 0 to 15% below the measured edge of absorption, by our tests."], "caution": "Some of these results are doubtful; see the notes after them.", "structure": {"cell": {"a": 5.247, "c": 14.866}, "sites": [["Cd", "6c", 0, 0, 0.1368], ["Ti", "6c", 0, 0, 0.3505], ["O", "18f", 0.0112, 0.3896, 0.9259]], "relaxed_in": "r²SCAN", "starting_structure": "a calculated one from the Materials Project"}, "values": {"infrared_active_lines": 8, "strongest_line_cm-1": 396, "its_intensity_km_per_mol": 1584, "total_intensity_km_per_mol": 6012, "highest_polar_longitudinal_frequency_cm-1": 743, "lines": [{"frequency_cm-1": 114, "symmetry": "Ag", "relative_intensity": null, "raman_active": true, "kinetic_energy": "Cd 96%"}, {"frequency_cm-1": 143, "symmetry": "Eg", "relative_intensity": null, "raman_active": true, "kinetic_energy": "Cd 94%"}, {"frequency_cm-1": 174, "symmetry": "Eu (⊥ c)", "relative_intensity": 12, "raman_active": false, "kinetic_energy": "Cd 43%, Ti 31%, O 26%"}, {"frequency_cm-1": 180, "symmetry": "Au (∥ c)", "relative_intensity": 18, "raman_active": false, "kinetic_energy": "O 46%, Cd 42%"}, {"frequency_cm-1": 220, "symmetry": "Ag", "relative_intensity": null, "raman_active": true, "kinetic_energy": "Ti 96%"}, {"frequency_cm-1": 243, "symmetry": "Eg", "relative_intensity": null, "raman_active": true, "kinetic_energy": "O 94%"}, {"frequency_cm-1": 278, "symmetry": "Eu (⊥ c)", "relative_intensity": 92, "raman_active": false, "kinetic_energy": "O 74%, Ti 24%", "motion": "stretches Ti–O"}, {"frequency_cm-1": 318, "symmetry": "Eg", "relative_intensity": null, "raman_active": true, "kinetic_energy": "Ti 57%, O 41%", "motion": "stretches Ti–O"}, {"frequency_cm-1": 336, "symmetry": "Ag", "relative_intensity": null, "raman_active": true, "kinetic_energy": "O 98%"}, {"frequency_cm-1": 367, "symmetry": "Au (∥ c)", "relative_intensity": 1, "raman_active": false, "kinetic_energy": "O 74%, Ti 23%"}, {"frequency_cm-1": 396, "symmetry": "Eu (⊥ c)", "relative_intensity": 100, "raman_active": false, "kinetic_energy": "O 88%", "motion": "stretches Ti–O"}, {"frequency_cm-1": 458, "symmetry": "Ag", "relative_intensity": null, "raman_active": true, "kinetic_energy": "O 99%", "motion": "stretches Ti–O"}, {"frequency_cm-1": 465, "symmetry": "Eg", "relative_intensity": null, "raman_active": true, "kinetic_energy": "O 71%, Ti 28%"}, {"frequency_cm-1": 488, "symmetry": "Au (∥ c)", "relative_intensity": 47, "raman_active": false, "kinetic_energy": "O 62%, Ti 38%", "motion": "stretches Ti–O"}, {"frequency_cm-1": 492, "symmetry": "Eu (⊥ c)", "relative_intensity": 96, "raman_active": false, "kinetic_energy": "O 88%", "motion": "stretches Ti–O"}, {"frequency_cm-1": 595, "symmetry": "Eg", "relative_intensity": null, "raman_active": true, "kinetic_energy": "O 89%", "motion": "stretches Ti–O"}, {"frequency_cm-1": 683, "symmetry": "Au (∥ c)", "relative_intensity": 14, "raman_active": false, "kinetic_energy": "O 96%", "motion": "stretches Ti–O"}, {"frequency_cm-1": 693, "symmetry": "Ag", "relative_intensity": null, "raman_active": true, "kinetic_energy": "O 99%", "motion": "stretches Ti–O"}]}, "measured": ["The measured highest Raman-active phonon that isn't an LO mode is 694 cm⁻¹, by Raman spectroscopy, on a powder (Kharkwal et al., 2012).", "A measured frequency includes anharmonicity, which a harmonic one leaves out, and a mode that the measurement doesn't see can lie higher."], "ground_state": {"method": "r²SCAN", "program": "dft", "energy_above_hull_meV_per_atom": 0, "magnetic_order": "none"}, "notes_on_the_results": {"notes": ["The second strongest line, at 492 cm⁻¹, is 96% as strong as the strongest, so a small error could make them change places.", "The Born charges, as means over directions and each element's atoms, are 2.67 for Cd, 5.04 for Ti and −2.57 for O. A line's dipole needn't follow from the mean Born charges, since their principal values run from 3.57 to 5.78 for Ti and from −3.88 to −1.36 for O."]}, "run_times": {"this_property": ["r²SCAN DFPT Γ-point phonons, permittivity and Born charges with their ground state (10 atoms, 98 k-points, further k-points of its own for the field's response): 17 s on 16 vCPUs (AMD EPYC)."]}}